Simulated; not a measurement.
{"subject": "Diffusion of one Ta adatom on bare θ-TaN(0001), ending in Ta", "series": ["Adatoms on bare θ-TaN(0001), ending in Ta, in which the adatom changes", "Ta adatoms on bare faces of compounds and semiconductors, in which the substrate changes"], "substrate": "The cell has Ta₄₈N₃₆ and one adatom, in 10.15 × 10.15 Å at 120°, and is 24.1 Å high. The slab was cut from the bulk crystal, with 7 atomic layers, and Ta outermost on both sides. The lowest 3 are held at the bulk's places. Its lattice constants are r²SCAN+rVV10's. θ-TaN has the structure of WC, and isn't the usual hexagonal phase, ε. Barrier films are mostly cubic or amorphous. The clean slab was relaxed in each semilocal method, also from one random shake, which found nothing lower by over 0.02 eV.", "method": {"rev-vdW-DF2": "Plane-wave PAW in the DFT code, with a cutoff of 510 eV (the middle of a smooth one), 3 × 3 k-points centred on Γ, Gaussian smearing of 0.15 eV extrapolated to zero, and a dipole correction. Spin is collinear, with a free moment. Each site and saddle is converged to 0.03 eV/Å on DFT's own forces, and each saddle's DFT curvature along its path is negative or nearly zero, unless a doubt says otherwise. Forces had an SCF tolerance of 1e-6 eV an atom, which is looser than the default. Each energy had the default, and the program's search for lower electronic states. In a magnetic slab that search keeps the order of the slab's moments.", "r²SCAN+rVV10": "Converged in the same way in the same cell, with a cutoff of 510 eV. Its points began at rev-vdW-DF2's, and it had no search of its own for other sites or paths.", "RPBE": "Converged in the same way in the same cell, with a cutoff of 510 eV. Its points began at rev-vdW-DF2's, and it had no search of its own for other sites or paths.", "search": "The learned potential PET-MAD-S v1.6.0 and then PET-OMat-S v1.0.0, corrected to this case's 18 rev-vdW-DF2 points, proposed the structures. From 6 unlike places it found 2 sites and traced 2 paths between sites. Exchange with the surface's atoms isn't covered. Every energy here is DFT's, but which sites a saddle joins, and the stability of each point in other directions, rest on that corrected potential.", "left_out": "The energies have no zero-point or thermal part, and no spin–orbit coupling. The cell is neutral, and the surface has no defects but those named."}, "known_errors": ["Against 87 measured barriers on flat faces, mostly of metals, r²SCAN+rVV10's median error is 26% (0.08 eV), more often too high than too low, which misses our mark of 20%. Between cases that share an adatom or a substrate and differ by over 0.1 eV, it has the right order in 169 of 186 pairs, with a mean error of 47% of the mean difference. The measurements have errors too, and those of different laboratories sometimes differ severalfold. Only 9 of them aren't on metals (Ge(001), Si(001), TiO2(110), graphene), and there the median error is 31% (0.09 eV), or 26% in PBEsol.", "Against 26 measured adsorption energies of metal atoms, nearly all on metals, r²SCAN+rVV10's median error is 26% (0.53 eV; always guessing the measured median gives 15%), and it binds too strongly in 21. That misses our mark of 10%.", "A harder search from other starts, begun on another potential, was made for 19 random cases of this sort (4 slower ones, on the less symmetric faces above all, had not ended, and may do worse). It changed 1 of 18 barriers by over 0.03 eV (+0.12 eV), and 3 more had a value in only one of the searches. Rearranged structures are only met by chance, and it met one over 0.1 eV below the usual search's lowest in 4 of those cases. In one its lowest site was 0.1 eV (3%) lower.", "Thicker or wider slabs of this sort weren't tried with an adatom."], "meanings": "An adsorption energy is from the clean slab and the free atom, and is negative where the atom binds. A barrier for hopping is the highest saddle on the lowest route that was found from the adatom's lowest site to a copy of it, less that site's energy. A structure counts as rearranged, and not as a site, if an atom of the slab has left its place, or if the adatom lies over 2 Å below where it would touch the slab from above (by covalent radii).", "doubts": ["Some of these results are doubtful; see the notes after them."], "energies_eV": {"barrier for hopping, in the easiest direction": {"rev-vdW-DF2": 0.198, "r²SCAN+rVV10": 0.227, "RPBE": 0.186}, "adsorption energy": {"rev-vdW-DF2": -6.812, "r²SCAN+rVV10": -7.048, "RPBE": -6.182}}, "agreement_between_methods": ["The barrier for hopping spans 0.041 eV among these 3 methods, or 20% of their mean size.", "The adsorption energy spans 0.866 eV among these 3 methods, or 13% of their mean size.", "They agree on the sign of each energy that more than one of them gives."], "rates_per_second": {"about": "At 25, 100, 250 and 400 °C, for crossing one copy of that saddle from the site that its barrier counts from, by transition-state theory with no tunnelling or recrossing. Every method takes rev-vdW-DF2's prefactors, which treat the adatom alone, on a held slab, as a quantum harmonic oscillator. The prefactors haven't been checked against measurements, and an error of 0.1 eV in a barrier changes a rate 49-fold at 25 °C and 5.6-fold at 400 °C.", "hopping, in the easiest direction": {"prefactor": "1.4e12, 1.4e12, 1.4e12, 1.4e12 (from vibrations of 1.9, 1.9 and 4.9 THz at the site, and 2.6 and 4.9 THz across the saddle)", "rev-vdW-DF2": "6.3e8, 3.0e9, 1.7e10, 4.6e10", "r²SCAN+rVV10": "2.0e8, 1.2e9, 9.1e9, 2.8e10", "RPBE": "1.0e9, 4.3e9, 2.3e10, 5.7e10", "fastest_over_slowest": "4.9, 3.6, 2.5, 2"}}, "routes_in_rev-vdW-DF2": {"barrier for hopping, in the easiest direction": "Routes of this height span the whole plane. On the corrected potential one of them has 2 moves, of 1.7 and 1.7 Å, and advances by (-2.5, -1.5) Å."}, "sites_and_saddles_in_rev-vdW-DF2": {"lowest site": {"nearest_neighbours_A": "3 Ta at 2.67", "height_over_the_clean_slab's_outermost_atom_A": 2.01, "most_displaced_atom_of_the_slab": "Ta, by 0.05 Å", "adatom's_Bader_charge_e": -0.18, "adatom's_Hirshfeld_moment_muB": 0.88, "cell's_moment_muB": 1.0, "change_in_the_work_function_eV": -0.83, "atoms_around_the_adatom_A": "Ta 0.00 0.00 0.00; Ta -1.73 0.00 -2.03; Ta 0.87 1.50 -2.03; Ta 0.87 -1.50 -2.03; N -0.85 1.47 -3.47; N -0.85 -1.47 -3.47; N 1.70 0.00 -3.47; Ta -1.69 2.93 -1.98; Ta -1.69 -2.94 -1.98; Ta 3.39 0.00 -1.98"}, "saddle of the hop": {"energy_over_the_lowest_site_eV": 0.198, "nearest_neighbours_A": "2 Ta at 2.59, 1 Ta at 3.07", "height_over_the_clean_slab's_outermost_atom_A": 2.05, "most_displaced_atom_of_the_slab": "Ta, by 0.08 Å", "adatom's_Bader_charge_e": -0.11, "adatom's_Hirshfeld_moment_muB": 1.1, "cell's_moment_muB": 1.43, "change_in_the_work_function_eV": -0.82, "adatom's_rough_share_of_the_motion_along_the_path": 0.98, "atoms_around_the_adatom_A": "Ta 0.00 0.00 0.00; Ta 1.38 0.64 -2.09; Ta -1.24 -0.88 -2.09; Ta -1.17 2.03 -1.99; Ta 1.32 -2.29 -2.02; N -0.35 0.61 -3.52"}, "other site 1": {"energy_over_the_lowest_site_eV": 0.132, "nearest_neighbours_A": "2 Ta at 2.68, 1 Ta at 2.69", "height_over_the_clean_slab's_outermost_atom_A": 2.08, "most_displaced_atom_of_the_slab": "Ta, by 0.04 Å", "adatom's_Bader_charge_e": -0.1, "adatom's_Hirshfeld_moment_muB": 1.35, "cell's_moment_muB": 1.85, "change_in_the_work_function_eV": -0.83, "atoms_around_the_adatom_A": "Ta 0.00 0.00 0.00; Ta -0.84 -1.47 -2.08; Ta -0.85 1.48 -2.08; Ta 1.70 0.00 -2.08; N 0.00 0.00 -3.55; Ta -3.35 0.00 -2.06; Ta 1.68 -2.90 -2.06; Ta 1.68 2.91 -2.06"}}, "clean_surface": {"work_function_eV": {"rev-vdW-DF2": 5.22, "r²SCAN+rVV10": 5.22, "RPBE": 4.92}, "top_layer's_d_band_centre_from_the_Fermi_level_eV": {"rev-vdW-DF2": {"Ta": 1.27}}, "largest_Hirshfeld_moment_of_an_atom_muB": {"rev-vdW-DF2": 0.0, "r²SCAN+rVV10": 0.32, "RPBE": 0.0}}, "free_atom": {"moment_muB": {"rev-vdW-DF2": 3.0, "r²SCAN+rVV10": 3.0, "RPBE": 3.0}}, "notes_on_the_results": {"doubts": ["For the clean slab, the program warned in r²SCAN+rVV10 that a lower magnetic order may exist.", "For the lowest site and clean slab, the program warned in r²SCAN+rVV10 that it couldn't confirm the electronic state as the lowest.", "The clean slab is magnetic in r²SCAN+rVV10 (up to 0.32 μB on an atom), but not in rev-vdW-DF2 and RPBE. That magnetism may be an error of the functional, which its values then carry."]}, "run_times": ["r²SCAN+rVV10 relaxation of a clean slab (84 atoms): 3,736 s on 16 vCPUs (AMD EPYC).", "rev-vdW-DF2 relaxation of a clean slab, 2 runs (84 atoms): 76 to 416 s each on 16 vCPUs (AMD EPYC).", "search for sites and paths on the learned potential PET-MAD-S v1.6.0 (85 atoms): 57 s on 8 vCPUs (Intel Xeon).", "rev-vdW-DF2 single points that steer the search in the DFT code, 3 runs (85 atoms): 197 to 247 s each on 16 vCPUs (AMD EPYC).", "search for sites and paths on the learned potential PET-OMat-S v1.0.0, corrected to the DFT points so far, 4 runs (85 atoms): 86 to 286 s each on 8 vCPUs (AMD EPYC).", "rev-vdW-DF2 points that settle a minimum, and its search for lower states, in the DFT code, 2 runs (85 atoms): 418 to 484 s each on 16 vCPUs (AMD EPYC).", "rev-vdW-DF2 points that settle a saddle, and its search for lower states, in the DFT code (85 atoms): 2,256 s on 16 vCPUs (AMD EPYC).", "rev-vdW-DF2 single point of a clean slab, with the search for lower states, in the DFT code (84 atoms): 363 s on 16 vCPUs (AMD EPYC).", "rev-vdW-DF2 states of a free atom in the DFT code (1 atoms): 44 s on 8 vCPUs (AMD EPYC).", "rev-vdW-DF2 single points for the adatom's vibrations in the DFT code, 2 runs (85 atoms): 491 to 666 s each on 16 vCPUs (AMD EPYC).", "r²SCAN+rVV10 single point of a clean slab, with the search for lower states, in the DFT code (84 atoms): 2,567 s on 16 vCPUs (AMD EPYC).", "r²SCAN+rVV10 states of a free atom in the DFT code (1 atoms): 64 s on 8 vCPUs (AMD EPYC).", "r²SCAN+rVV10 points that settle a minimum, and its search for lower states, in the DFT code, 2 runs (85 atoms): 2,941 to 4,474 s each on 16 vCPUs (AMD EPYC).", "r²SCAN+rVV10 points that settle a saddle, and its search for lower states, in the DFT code (85 atoms): 3,922 s on 16 vCPUs (AMD EPYC).", "RPBE relaxation of a clean slab, 2 runs (84 atoms): 134 to 441 s each on 16 vCPUs (AMD EPYC).", "RPBE single point of a clean slab, with the search for lower states, in the DFT code (84 atoms): 514 s on 16 vCPUs (AMD EPYC).", "RPBE states of a free atom in the DFT code (1 atoms): 22 s on 8 vCPUs (AMD EPYC).", "RPBE points that settle a minimum, and its search for lower states, in the DFT code, 2 runs (85 atoms): 430 to 482 s each on 16 vCPUs (AMD EPYC).", "RPBE points that settle a saddle, and its search for lower states, in the DFT code (85 atoms): 620 s on 16 vCPUs (AMD EPYC)."]}